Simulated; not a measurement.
{"formula": "PtAlTeO6", "space_group": "P4_2nm", "property": "electric field gradients and quadrupole couplings", "method": {"name": "r²SCAN", "program": "dft", "known_error": "In our tests on 74 crystals, 83 quadrupole couplings of various elements lay typically 10% from the measured ones, and within 25% four times in five, though small ones can be far off."}, "notes": ["The gradients are for atoms at rest. Vzz is the tensor's principal value of largest size. A coupling is the size of eQVzz/h, for the isotope's tabulated quadrupole moment Q (Stone, IAEA, INDC(NDS)-0833, 2021). A site's number counts its element's sites in the structure's order.", "Spin–orbit coupling is left out, which can move the gradients at and beside Pt and Te. In our tests it moved some heavy elements' by next to nothing, and Bi's in Bi₂Se₃ by over half."], "caution": "Some of these results are doubtful; see the notes after them.", "values": {"sites": {"Pt": {"Vzz_1e21_V_per_m2": null}, "Al": {"Vzz_1e21_V_per_m2": -1.28, "asymmetry": 0.2, "Vzz_axis": "along c", "isotope": "27Al", "quadrupole_coupling_size_MHz": 4.54, "highest_NQR_line_MHz": 1.35}, "Te": {"Vzz_1e21_V_per_m2": -5.09, "asymmetry": 0.29}, "O1": {"Vzz_1e21_V_per_m2": -13.1, "asymmetry": 0.82, "isotope": "17O", "quadrupole_coupling_size_MHz": 8.12, "highest_NQR_line_MHz": 2.21}, "O2": {"Vzz_1e21_V_per_m2": -13.8, "asymmetry": 0.76, "isotope": "17O", "quadrupole_coupling_size_MHz": 8.54, "highest_NQR_line_MHz": 2.35}, "O3": {"Vzz_1e21_V_per_m2": -14.9, "asymmetry": 0.38, "isotope": "17O", "quadrupole_coupling_size_MHz": 9.2, "highest_NQR_line_MHz": 2.69}}}, "structure": {"cell": {"a": 4.611, "c": 9.218}, "sites": [["Pt", "2a", 0, 0, 0], ["Al", "2a", 0, 0, 0.3334], ["Te", "2a", 0, 0, 0.6658], ["O", "4c", 0.187, 0.187, 0.1752], ["O", "4c", 0.1897, 0.1897, 0.4941], ["O", "4c", 0.2007, 0.2007, 0.8336]], "relaxed_in": "r²SCAN", "starting_structure": "a calculated one from the Alexandria database"}, "ground_state": {"method": "r²SCAN", "program": "dft", "energy_above_hull_meV_per_atom": 127, "magnetic_order": "none"}, "notes_on_the_results": {"notes": ["In 10²¹ V/m², Vzz comes out as −14.6 (asymmetry 0.10) at Pt. That isn't given as a value, since it's what is left of large parts that cancel, on which our codes have disagreed.", "By Löwdin's projections, Al's p orbital along the axis of Vzz holds 0.44 electrons, and the two across it 0.43 each on average. These counts move charge from anions to cations, so they compare only between sites with like neighbours, and to about 0.03 electron. In our tests an imbalance of under 0.2 electron followed the gradient poorly.", "At Te, O1, O2 and O3, a coarser mesh of k-points may change the gradient by up to a quarter, or by 0.04 × 10²¹ V/m² where it is small.", "Where the asymmetry is near 1, Vzz's sign and axis say little."]}, "run_times": {"this_property": ["r²SCAN single point with electric field gradients (18 atoms, 968 k-points): 14 s on 16 vCPUs (AMD EPYC).", "r²SCAN single point with electric field gradients (18 atoms, 486 k-points): 37 s on 4 vCPUs (AMD EPYC).", "r²SCAN single point (18 atoms, 486 k-points): 51 s on 4 vCPUs (AMD EPYC).", "Together these used 9.6 vCPU-minutes."]}}